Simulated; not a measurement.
{"formula": "Ca2Ru2O7", "space_group": "Fd-3m", "property": "core-level binding energy in X-ray photoemission", "of": {"line": "O 1s"}, "method": {"name": "HSE06 without the valence electrons' spin–orbit coupling, with a core electron taken out of one atom in a supercell of 88 atoms, and the valence electrons relaxed (ΔSCF)", "program": "dft", "known_error": "In our tests without moments, this calculation in HSE06 missed 25 measured lines of B to Ti by 0.45 eV on average, mostly on the low side."}, "notes": ["The spins were started in the crystal's antiferromagnetic order.", "Counted from the valence band's top, an energy tells as much of that top as of the atom's charge, and a spectrum that is counted from the Fermi level would lie higher.", "The energies are the calculation's own, with no measured line to set their scale. In the supercell, the DFT code's search for a lower state of the electrons was off. Satellites, vibrations and surfaces are left out.", "The remaining notes are on the crystal's structure and ground state.", "A real form can lie above another if it is made at high pressure or temperature. DFT can also misrank two forms, as r²SCAN puts rutile above anatase, and hcp Co above bcc.", "r²SCAN can choose the wrong magnetic order, or give one to a crystal that really has none."], "caution": "Some of these results are doubtful; see the notes after them.", "structure": {"origin_choice": 2, "cell": {"a": 10.196}, "sites": [["Ca", "16c", 0, 0, 0], ["Ru", "16d", 0.5, 0.5, 0.5], ["O", "8a", 0.125, 0.125, 0.125], ["O", "48f", 0.4311, 0.125, 0.125]], "relaxed_in": "r²SCAN", "starting_structure": "a calculated one from the Materials Project"}, "values": {"binding_energy_from_the_valence_band_top_eV": null, "range_over_the_sites_eV": 2.46, "counted_from": "the valence band's top"}, "ground_state": {"method": "r²SCAN", "program": "dft", "energy_above_hull_meV_per_atom": 9, "magnetic_order": "antiferromagnetic"}, "notes_on_the_results": {"notes": ["The hole leaves the supercell charged, and the permittivity with which that is corrected for couldn't be calculated. So the energies are too low, by up to about 1.5 eV in a supercell of the usual size, and aren't counted as this crystal's values. The range over the sites needs no such correction.", "These are the figures that aren't counted. O1 524.93 eV and O2 527.39 eV. Their mean over the atoms is 527.04 eV. The same calculation in plain r²SCAN gives a mean of 528.13 eV. Part of that difference is the core's own, and alike in all of the element's crystals.", "The remaining notes are on the crystal's structure and ground state.", "The crystal lies 9 meV per atom above another structure of this formula, one built by analogy with a form of Ca₂Os₂O₇, in space group Ima2.", "In its magnetic order, a distortion shifts atoms by up to 0.05 Å, which is averaged out in the structure that is given.", "Without a U, the gap in r²SCAN of a compound with moments on an open d shell can be several times too narrow.", "The ground state leaves out spin–orbit coupling, which is strong on Ru, and can change or remove the moments, and with them the order and any gap."]}, "run_times": {"this_property": ["HSE06 single point (44 atoms, 16 k-points, spin-polarised): 99 s on 16 vCPUs (AMD EPYC).", "PBEsol+U DFPT permittivity and Born charges with their ground state (44 atoms, 64 k-points, 240-point k-mesh for the field's response in a reduced basis, spin-polarised): 26 min on 32 vCPUs (Intel Xeon).", "HSE06 ΔSCF core-level binding energy from a ground state and a core-hole run, 2 runs (88 atoms, 8 k-points, spin-polarised): 79 to 87 min each on 32 vCPUs (Intel Xeon).", "r²SCAN single point (44 atoms, 16 k-points, spin-polarised): 39 s on 4 vCPUs (AMD EPYC).", "r²SCAN ΔSCF core-level binding energy from a ground state and a core-hole run, 2 runs (88 atoms, 8 k-points, spin-polarised): 1.9 to 3.2 min each on 16 vCPUs.", "Together these used 105 vCPU-hours."]}}